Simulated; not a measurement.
{"formula": "La2Mg3Ag4", "space_group": "Cmce", "property": "Bader charges", "method": {"name": "r²SCAN, with Bader's analysis of the density", "program": "our DFT code", "known_error": "In our tests on over 100 crystals, our DFT code's and VASP's mean charges of an element differed by 0.01 e in the median, and by about 0.3 e at most, in perchlorates, where our DFT code's match a calculation with all the electrons."}, "notes": ["Sites are numbered by element in the order of the structure's list, and are given only where an element's atoms differ by 0.05 e or more.", "A Bader charge is not an oxidation state: in a salt it's usually smaller, and in an alloy it also counts how the atoms share the space.", "Our own script averages the atoms' charges, and gives any maximum of the density on a bond between two like atoms of a non-metal or metalloid to those atoms.", "Electrons between the atoms, as in an electride, count as an atom's unless the density has a maximum there."], "values": {"mean_charges_e": {"La": 1.33, "Mg": 1.35, "Ag": -1.68}, "charges_of_unlike_sites_e": {"Mg1": 1.41, "Mg2": 1.32, "Ag1": -1.37, "Ag2": -1.99}, "mean_basin_volumes_Å3": {"La": 25.6, "Mg": 8.4, "Ag": 33.5}}, "structure": {"cell": {"a": 6.24, "b": 17.025, "c": 7.928}, "sites": [["La", "8f", 0, 0.1067, 0.4111], ["Mg", "4a", 0, 0, 0], ["Mg", "8e", 0.25, 0.2704, 0.25], ["Ag", "8e", 0.25, 0.4368, 0.25], ["Ag", "8f", 0, 0.1718, 0.0197]], "relaxed_in": "r²SCAN", "starting_structure": "a calculated one from the Alexandria database"}, "ground_state": {"method": "r²SCAN", "program": "our DFT code", "energy_above_hull_meV_per_atom": 62, "magnetic_order": "none"}, "run_times": {"this_property": ["Our DFT code, r²SCAN single point with Bader charges (18 atoms, 216 k-points): 39 s on 16 vCPUs (Intel Xeon)."]}}